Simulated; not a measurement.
{"formula": "Hf2Co3Ga4", "space_group": "Fmmm", "property": "orbital make-up of the electronic states", "method": {"name": "r²SCAN, with Löwdin's projections of the states", "program": "our DFT code", "known_error": "In our tests on 61 crystals, our DFT code and VASP agreed within 0.05 eV on a centre and 1 point on a share nine times in ten, but another choice of orbitals often changes a share by 10 to 60% of itself, and typically moves a centre by 0.1 eV, or by 0.3 for an early metal's d and 0.7 for a metal's p."}, "notes": ["Our DFT code projects the states on free atoms' orbitals, made orthogonal by Löwdin's method, and our own script averages over energy, so counts and shares are approximate.", "A shell's centre is the mean energy of the middle 80% of its filled states, over all its element's atoms, and its marks are the means around their 10% and 90% points. Its count includes its share of the bonds, so a formally empty shell has one too.", "Energies are from the Fermi level, and states are counted down to −12 eV, or −17 for Hf 5d, Ga 4s and Ga 4p. A shell may have gaps between its marks, so its centre is a mean and needn't be a level. Weight in a distant band can pull a mark far out, and the centre too.", "Densities of states are of both spins, and are converged to about 5%, except beside narrow peaks and in dips. Those at the Fermi level are averaged over about 0.1 eV, so beside a steep edge they take in its tail.", "The rest of the states lies in shells that aren't named, such as most elements' outer s, or in no orbital, as between the atoms. Most metals' empty p shells aren't projected on, so their neighbours' counts and shares take in part of that weight.", "These states are calculated without spin–orbit coupling, which would split Hf 5d.", "The remaining notes are on the crystal's structure and ground state.", "r²SCAN puts the magnetic metals Cr, Fe and Co too low in energy beside many of their compounds, so one that has been made can seem unstable, most of all where that element is among its competing phases.", "r²SCAN can give a metal moments that are too large, or that the real one lacks, and can choose the wrong order."], "caution": "The crystal's structure or ground state is in some doubt; see the notes after the results.", "values": {"filled_shells": {"Hf 5d": {"electrons_per_atom": 3.1, "centre_eV": -2.5, "lower_mark_eV": -6.4, "upper_mark_eV": -0.5}, "Co 3d": {"electrons_per_atom": 7.9, "centre_eV": -1.87, "lower_mark_eV": -3.6, "upper_mark_eV": -0.5}, "Ga 4s": {"electrons_per_atom": 1.1, "centre_eV": -6.83, "lower_mark_eV": -10.1, "upper_mark_eV": -2.1}, "Ga 4p": {"electrons_per_atom": 2.3, "centre_eV": -3.7, "lower_mark_eV": -8.2, "upper_mark_eV": -0.7}}, "states_at_the_fermi_level_per_eV_per_atom": 0.53, "mean_states_per_eV_per_atom_in_ranges_from_the_fermi_level": {"−1.5 to 0 eV": 1.0, "−0.3 to 0 eV": 0.7, "0 to 0.3 eV": 0.46, "0 to 1.5 eV": 0.67}, "shares_at_the_fermi_level_percent": {"Co 3d": 51, "Hf 5d": 22, "Ga 4p": 20, "Ga 4s": 3, "the rest": 4}, "states_at_the_fermi_level_per_eV_per_atom_of_its_element": {"Hf 5d": 0.53, "Co 3d": 0.82, "Ga 4s": 0.037, "Ga 4p": 0.24}}, "structure": {"cell": {"a": 5.031, "b": 8.615, "c": 12.047}, "sites": [["Hf", "8i", 0, 0, 0.3794], ["Co", "4a", 0, 0, 0], ["Co", "8e", 0.25, 0.25, 0], ["Ga", "16m", 0, 0.1652, 0.1633]], "relaxed_in": "r²SCAN", "starting_structure": "a calculated one from the Alexandria database"}, "ground_state": {"method": "r²SCAN", "program": "our DFT code", "energy_above_hull_meV_per_atom": 113, "magnetic_order": "antiferromagnetic"}, "notes_on_the_results": {"notes": ["Within 1.5 eV of the Fermi level the density of states, per eV and atom and averaged over about 0.1 eV, is highest (1.56) at −0.60 eV. It stays above half of that from −2.98 to −0.23 eV, which reaches beyond those 1.5 eV. Within 1.5 eV of the Fermi level it is lowest (0.37) at the upper end of that range.", "The remaining notes are on the crystal's structure and ground state.", "In its magnetic order, a distortion shifts atoms by up to 0.02 Å, which is averaged out in the structure that is given."]}, "run_times": {"this_property": ["Our DFT code, r²SCAN single point with density of states (36 atoms, 120 k-points, 616-point k-mesh for the density of states, spin-polarised): 53 min on 16 vCPUs (AMD EPYC)."]}}